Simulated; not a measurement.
{"material": "amorphous SiO₂/largely crystalline HfO₂ with an oxide layer of Ti", "family": "dipole layers between amorphous silica and largely crystalline hafnia", "design": {"dopant": "Ti", "codopant": null, "share": 50}, "added_cations_1e14_per_cm2": {"Ti": 7.26}, "method": "Learned potentials made this structure. NEP89 quenched the two films, and PET-MAD relaxed them, and then, with every mass set to 25 u, melted the middle of the stack at 5000 K, held it at 3200 K for 4.5 ps, cooled it to 1400 K in 9 ps and then to 100 K, and relaxed it. r²SCAN at 500 eV (PAW, Γ point, dipole correction) then relaxed it for up to 12 steps, towards 0.12 eV/Å. Atoms tagged 0 stayed where the potentials put them, and those tagged 2 moved as one body. The undoped stacks' and crystalline oxides' values were calculated beforehand in the DFT code, with the same PAW files. A threshold shift is the vacuum step of a blank, which is the same stack with a layer of HfO₂, less this stack's.", "check_against_measurements": "This method missed its check: for six elements, differences between mean shifts were 0.32 V off, where 0.25 was allowed and predicting no change gives 0.44. That supports a large change's direction, and not its size. The other quantities are unchecked. Measured with Ti alone, in other stacks: about +0.25 V for 1 nm of its oxide (Maeng et al., Applied Physics Letters 96, 082905, 2010).", "limits": "There is no silicon channel, gate metal or fixed charge, and the layer was put at the interface by hand. The potentials have no explicit long-range electrostatics. PET-MAD's energies favour large dipoles more than r²SCAN's do, so it probably exaggerates differences between layers. The slab's free faces can set its gap. The melt's height is fixed by an assumed volume for each oxide, which the added thickness mostly repeats.", "note": "This is one small glass. Its step scatters from glass to glass by 0.6 to 1.2 V, depending on the layer, so only the mean of many is a prediction. A state's shares are as the DFT code divides it among the atoms, and another division would give other shares.", "zero_of_the_shifts": "The blank only adds HfO₂ to HfO₂, which should shift nothing, yet its vacuum step lies 0.26 ± 0.05 V from that of the stack with no layer, for an unknown cause. So the zero of these shifts is unsure by about that much, and those from the blank were mostly more negative than the measured ones. This layer's mean shift is negative from the blank and positive from the stack with no layer, so the calculation doesn't show which way it moves a threshold.", "threshold_shift_of_all_cells_V": {"mean": -0.029, "standard_error": 0.062, "cells": 127, "mean_from_the_stack_with_no_layer": 0.234}, "r2SCAN": {"vacuum_step_hafnia_less_silica_eV": -1.381, "slab_gap_eV": 3.3, "highest_filled_state_shares": {"O": 0.95, "Si": 0.0, "Hf": 0.05, "Ti": 0.0}, "lowest_empty_state_shares": {"O": 0.21, "Si": 0.01, "Hf": 0.03, "Ti": 0.75}, "threshold_shift_V": -0.12, "largest_force_left_eV_per_angstrom": 0.558, "dopants": {"Ti": {"effective_coordination_number": 4.42, "oxygen_bond_angstrom": 1.866, "share_of_its_oxygens_on_Si": 0.41, "share_of_its_oxygens_on_Hf": 0.59}}, "Si_O_Si_bridges": 40, "oxygens_on_one_Si": 16, "O_O_bonds": 0}, "structure_from_the_learned_potentials": {"cell_angstrom": [10.5, 10.5, 29.0], "elements": "O Si O O O O Si O O O Si O O O Si O O Si O Si O Si O O O Si O Si Si O Si Si O O O O Si O O O O O Si O O O O O Si Si Si Si O O O O O O O O Si O O Si Si Si O O Si O Si O O Hf O Hf Hf Hf Hf O Hf O Hf Hf O O Hf O Hf O Hf O Hf O O Hf O O O Hf O Hf O O O O O O O O O O Hf O O O O O O O O O O O Hf Hf Hf O Hf O O Hf O O O O Hf O Hf O Hf O O O O O O Ti O Ti Ti O Ti O O O O Ti O Ti O O Ti Ti O O O O", "tags": "010100001001101001000101011101000010001111011110110101011011111010010011112211221221121212112222111112212221122121222111122212211112121112222121111111111111111111111111", "positions_angstrom": [[2.121, 7.28, 5.246], [6.609, 9.16, 9.846], [10.264, 1.556, 7.981], [2.82, 3.428, 12.107], [2.691, 8.242, 7.735], [8.355, 8.876, 6.801], [4.831, 10.38, 6.13], [0.05, 10.174, 6.02], [8.529, 0.223, 12.278], [6.27, 8.581, 8.368], [0.687, 0.964, 6.757], [2.451, 9.213, 10.861], [1.568, 2.864, 9.858], [10.127, 7.461, 5.617], [1.03, 8.451, 10.991], [0.096, 8.623, 8.033], [5.405, 4.219, 6.396], [4.702, 5.355, 10.141], [1.073, 3.748, 7.586], [0.381, 2.865, 8.74], [3.674, 9.359, 5.551], [9.619, 1.473, 12.382], [3.021, 3.514, 5.723], [7.426, 8.111, 10.789], [0.8, 4.905, 5.262], [2.673, 5.533, 14.834], [4.485, 3.945, 16.381], [3.838, 0.165, 14.07], [0.868, 6.426, 5.83], [9.647, 4.569, 18.138], [1.425, 3.586, 6.011], [3.498, 0.993, 8.352], [4.831, 1.484, 5.656], [4.603, 10.494, 7.722], [7.785, 10.311, 9.737], [6.742, 6.724, 6.639], [9.913, 8.779, 6.571], [4.023, 2.496, 7.954], [3.446, 0.868, 9.932], [6.233, 1.396, 18.238], [10.139, 9.18, 10.614], [6.734, 2.475, 15.694], [6.857, 8.356, 6.883], [5.409, 6.655, 10.803], [0.652, 4.817, 11.318], [9.595, 3.626, 9.42], [5.112, 4.292, 11.366], [1.055, 6.288, 7.448], [4.172, 4.118, 12.715], [5.737, 3.663, 15.316], [1.317, 7.613, 8.338], [6.951, 6.677, 11.366], [0.813, 2.128, 5.608], [8.052, 5.544, 10.925], [2.126, 0.716, 7.5], [3.726, 0.216, 12.467], [3.083, 5.129, 10.085], [6.137, 9.443, 5.887], [10.047, 1.214, 10.776], [1.24, 7.27, 9.899], [3.751, 10.168, 10.969], [0.2, 1.046, 13.513], [4.99, 3.319, 13.866], [5.452, 5.758, 7.009], [9.066, 10.377, 10.739], [3.242, 7.932, 6.218], [4.287, 6.706, 6.402], [5.212, 9.583, 10.566], [4.372, 2.923, 6.411], [5.309, 5.519, 8.616], [2.037, 4.079, 10.833], [9.137, 3.027, 12.382], [4.253, 2.126, 19.726], [9.599, 8.39, 19.669], [2.548, 3.43, 21.733], [4.299, 4.844, 22.219], [4.133, 5.745, 18.145], [9.512, 3.206, 19.649], [4.298, 10.091, 22.232], [6.053, 5.956, 21.938], [5.918, 8.441, 19.204], [9.547, 3.426, 21.737], [0.798, 4.842, 22.219], [2.537, 8.394, 19.653], [2.305, 7.014, 18.17], [2.548, 0.704, 21.936], [0.719, 0.628, 18.391], [4.297, 8.717, 23.704], [4.065, 0.651, 18.309], [7.794, 3.469, 23.691], [6.357, 0.549, 16.079], [6.149, 4.767, 18.23], [9.549, 2.175, 23.321], [2.548, 8.678, 21.749], [4.295, 3.472, 23.69], [0.799, 10.09, 22.232], [7.742, 2.086, 20.048], [7.927, 9.846, 20.123], [0.803, 2.079, 19.83], [7.979, 5.772, 18.228], [9.751, 9.643, 18.031], [7.8, 4.842, 22.222], [0.798, 6.276, 23.75], [6.919, 6.588, 12.961], [4.299, 1.033, 23.749], [6.045, 3.432, 21.735], [6.046, 8.679, 21.749], [0.784, 4.62, 20.108], [7.877, 4.591, 20.07], [0.799, 1.032, 23.751], [0.801, 3.47, 23.689], [7.204, 9.613, 17.719], [2.549, 7.423, 23.328], [4.229, 4.597, 19.973], [7.804, 6.276, 23.752], [9.548, 0.699, 21.941], [6.05, 0.704, 21.938], [7.651, 7.336, 19.488], [6.589, 5.035, 15.198], [9.361, 1.649, 18.243], [0.796, 7.226, 20.08], [9.55, 5.954, 21.934], [9.546, 8.675, 21.747], [4.298, 6.277, 23.748], [6.046, 3.222, 19.611], [7.797, 10.089, 22.234], [6.049, 2.18, 23.319], [9.849, 7.027, 18.087], [2.501, 3.286, 19.628], [0.699, 9.801, 20.099], [2.411, 9.899, 18.259], [2.549, 2.18, 23.318], [4.452, 9.808, 19.925], [2.547, 5.956, 21.934], [8.921, 7.42, 14.524], [0.267, 9.04, 15.288], [8.819, 8.788, 16.374], [7.799, 1.031, 23.754], [9.55, 7.422, 23.328], [0.799, 8.717, 23.704], [6.05, 7.425, 23.33], [0.751, 0.982, 16.321], [7.794, 8.716, 23.705], [4.299, 7.251, 19.718], [0.814, 7.951, 12.501], [4.84, 9.667, 17.075], [3.602, 5.474, 13.473], [0.183, 7.6, 14.138], [2.775, 1.353, 14.59], [0.813, 5.918, 18.666], [7.081, 6.701, 14.746], [5.713, 7.943, 14.918], [1.153, 0.228, 14.844], [1.235, 6.282, 14.681], [7.726, 7.032, 16.609], [5.379, 0.182, 14.42], [4.384, 1.49, 16.478], [9.402, 4.311, 11.06], [2.325, 4.603, 18.101], [7.9, 0.629, 18.796], [3.498, 6.44, 15.939], [2.218, 4.03, 15.243], [3.018, 2.645, 16.155], [4.369, 8.194, 15.996], [8.068, 10.248, 15.407], [3.056, 9.394, 14.802], [2.428, 1.991, 17.916], [5.282, 7.322, 17.521]]}, "structure_after_r2SCAN": {"cell_angstrom": [10.5, 10.5, 29.0], "elements": "O Si O O O O Si O O O Si O O O Si O O Si O Si O Si O O O Si O Si Si O Si Si O O O O Si O O O O O Si O O O O O Si Si Si Si O O O O O O O O Si O O Si Si Si O O Si O Si O O Hf O Hf Hf Hf Hf O Hf O Hf Hf O O Hf O Hf O Hf O Hf O O Hf O O O Hf O Hf O O O O O O O O O O Hf O O O O O O O O O O O Hf Hf Hf O Hf O O Hf O O O O Hf O Hf O Hf O O O O O O Ti O Ti Ti O Ti O O O O Ti O Ti O O Ti Ti O O O O", "tags": "010100001001101001000101011101000010001111011110110101011011111010010011112211221221121212112222111112212221122121222111122212211112121112222121111111111111111111111111", "positions_angstrom": [[2.121, 7.28, 5.246], [6.615, 9.211, 9.817], [10.264, 1.556, 7.981], [2.898, 3.458, 12.108], [2.691, 8.242, 7.735], [8.355, 8.876, 6.801], [4.831, 10.38, 6.13], [0.05, 10.174, 6.02], [8.492, 0.34, 12.245], [6.27, 8.581, 8.368], [0.687, 0.964, 6.757], [2.412, 9.267, 10.628], [1.576, 2.887, 9.864], [10.127, 7.461, 5.617], [1.03, 8.498, 10.935], [0.096, 8.623, 8.033], [5.405, 4.219, 6.396], [4.74, 5.371, 10.139], [1.073, 3.748, 7.586], [0.381, 2.865, 8.74], [3.674, 9.359, 5.551], [9.52, 1.635, 12.285], [3.021, 3.514, 5.723], [7.432, 8.197, 10.786], [0.8, 4.905, 5.262], [2.965, 5.548, 14.871], [4.711, 3.787, 16.214], [3.983, -0.056, 14.072], [0.868, 6.426, 5.83], [9.734, 4.771, 18.098], [1.425, 3.586, 6.011], [3.498, 0.993, 8.352], [4.831, 1.484, 5.656], [4.603, 10.494, 7.722], [7.78, 10.372, 9.703], [6.742, 6.724, 6.639], [9.913, 8.779, 6.571], [4.023, 2.496, 7.954], [3.497, 0.918, 9.948], [6.37, 1.552, 18.202], [10.116, 9.23, 10.66], [6.967, 2.422, 15.542], [6.857, 8.356, 6.883], [5.446, 6.66, 10.843], [0.687, 4.828, 11.334], [9.607, 3.681, 9.37], [5.193, 4.261, 11.284], [1.055, 6.288, 7.448], [4.305, 4.097, 12.659], [5.964, 3.618, 15.166], [1.317, 7.613, 8.338], [7.01, 6.742, 11.332], [0.813, 2.128, 5.608], [8.074, 5.649, 10.76], [2.126, 0.716, 7.5], [3.675, -0.088, 12.492], [3.114, 5.164, 10.115], [6.137, 9.443, 5.887], [10.008, 1.289, 10.722], [1.177, 7.26, 9.898], [3.742, 10.142, 10.914], [0.131, 1.375, 13.438], [5.193, 3.262, 13.731], [5.452, 5.758, 7.009], [9.045, 10.436, 10.728], [3.242, 7.932, 6.218], [4.287, 6.706, 6.402], [5.21, 9.593, 10.52], [4.372, 2.923, 6.411], [5.309, 5.519, 8.616], [2.071, 4.094, 10.844], [8.995, 3.163, 12.246], [4.405, 2.332, 19.696], [9.768, 8.629, 19.618], [2.719, 3.663, 21.698], [4.469, 5.077, 22.184], [4.319, 5.966, 18.266], [9.672, 3.445, 19.605], [4.469, 10.324, 22.198], [6.223, 6.189, 21.904], [6.065, 8.675, 19.089], [9.718, 3.66, 21.702], [0.969, 5.075, 22.184], [2.698, 8.67, 19.614], [2.495, 7.291, 18.118], [2.718, 0.937, 21.902], [0.901, 0.855, 18.315], [4.468, 8.951, 23.67], [4.273, 0.827, 18.293], [7.965, 3.702, 23.657], [6.553, 0.539, 15.962], [6.284, 4.838, 18.182], [9.72, 2.409, 23.286], [2.718, 8.911, 21.714], [4.465, 3.705, 23.655], [0.97, 10.323, 22.198], [7.91, 2.318, 20.01], [8.126, 10.089, 20.063], [0.982, 2.314, 19.74], [8.07, 5.966, 18.21], [10.064, 9.796, 17.92], [7.971, 5.075, 22.188], [0.968, 6.509, 23.715], [7.145, 6.644, 12.922], [4.469, 1.266, 23.714], [6.216, 3.665, 21.7], [6.216, 8.912, 21.714], [0.926, 4.847, 20.065], [8.023, 4.829, 20.047], [0.97, 1.265, 23.716], [0.972, 3.704, 23.655], [7.528, 9.825, 17.602], [2.719, 7.656, 23.294], [4.418, 4.807, 19.993], [7.974, 6.509, 23.718], [9.719, 0.932, 21.907], [6.221, 0.938, 21.904], [7.831, 7.595, 19.403], [6.808, 5.013, 15.114], [9.52, 1.844, 18.22], [0.978, 7.471, 20.046], [9.72, 6.187, 21.9], [9.717, 8.909, 21.713], [4.469, 6.51, 23.714], [6.198, 3.392, 19.604], [7.968, 10.323, 22.2], [6.219, 2.413, 23.285], [10.017, 7.227, 18.071], [2.664, 3.497, 19.588], [0.875, 10.052, 20.056], [2.581, 10.15, 18.206], [2.72, 2.414, 23.284], [4.58, 10.023, 19.926], [2.718, 6.189, 21.899], [9.287, 7.395, 14.483], [0.474, 9.292, 15.201], [9.059, 8.906, 16.328], [7.969, 1.264, 23.72], [9.72, 7.655, 23.294], [0.969, 8.95, 23.67], [6.221, 7.658, 23.295], [0.836, 1.354, 16.252], [7.964, 8.949, 23.671], [4.457, 7.498, 19.683], [0.99, 8.051, 12.476], [5.108, 9.619, 17.299], [3.846, 5.459, 13.484], [0.513, 7.722, 14.165], [2.869, 1.14, 14.538], [1.001, 6.182, 18.647], [7.379, 6.681, 14.707], [6.048, 7.959, 14.968], [1.053, 0.555, 14.757], [1.61, 6.44, 14.742], [8.007, 7.119, 16.507], [5.546, 0.185, 14.303], [4.541, 1.337, 16.358], [9.418, 4.43, 10.974], [2.522, 4.866, 18.131], [8.048, 0.876, 18.752], [3.866, 6.371, 16.001], [2.422, 4.055, 15.228], [3.235, 2.595, 16.023], [4.673, 8.146, 16.024], [8.238, 10.21, 15.214], [3.502, 9.128, 14.923], [2.672, 2.212, 17.824], [5.682, 7.311, 17.574]]}, "run_times": ["melt and quench of 2 cells with the learned potential PET-MAD, 64 runs (168 atoms): 2,288 to 5,323 s each on 4 vCPUs (AMD EPYC, Intel Xeon).", "r²SCAN relaxation, 128 runs (168 atoms): 71 to 881 s each on 16 vCPUs (AMD EPYC, Intel Xeon).", "HSE06 single point, 4 runs (168 atoms): 429 to 846 s each on 16 vCPUs (AMD EPYC, Intel Xeon)."]}